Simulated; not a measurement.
{"formula": "SmPO4", "space_group": "P2_1/c", "property": "dielectric response", "method": {"name": "r²SCAN perturbation theory, at 0 K", "program": "our DFT code", "known_error": "In our tests against measurements, in r²SCAN, electronic permittivities of main-group and closed-shell compounds were typically 4% too high (65 crystals), and static ones under 20 were 4% off (85, mostly measured at room temperature); in oxides with 4f in the core, three electronic ones were within 7% and four static ones under 30 were 1 to 22% off."}, "notes": ["The indices and the reflectance, at normal incidence, hold well below the gap and above the vibrations, and the polarisability is by Clausius and Mossotti's relation. A single permittivity is a mean over directions, and the single index and the reflectance follow from the mean electronic permittivity. The principal indices are listed lowest first, and the birefringence is their spread.", "Tensors have x along a and y in the plane of a and b, and a Born tensor is that of the atom at its site's listed position, with a row for each direction of the field. An element's sites are numbered in the structure's order.", "The listed frequencies are harmonic, at Γ and transverse, with each degenerate set given once. Stability away from Γ wasn't calculated.", "The remaining notes are on the crystal's structure and ground state.", "Sm is calculated as trivalent, with its 4f electrons held in the core, so their moment and levels are left out. Its PAW file is pslibrary's, regenerated with an added f projector that was set by agreement with VASP.", "Sm's empty 4f level may really lie below the conduction band, and narrow the gap.", "The gap in r²SCAN is usually too narrow, unless a real 4f level lies inside it."], "structure": {"cell": {"a": 6.35, "b": 6.899, "c": 8.049, "beta": 126.07}, "sites": [["Sm", "4e", 0.1846, 0.1559, 0.2824], ["P", "4e", 0.3104, 0.6615, 0.1975], ["O", "4e", 0.1183, 0.6656, 0.6174], ["O", "4e", 0.1878, 0.5034, 0.2501], ["O", "4e", 0.3396, 0.6025, 0.0277], ["O", "4e", 0.4097, 0.2109, 0.1223]], "relaxed_in": "r²SCAN", "starting_structure": "a measured one from the Crystallography Open Database"}, "values": {"static_permittivity": 11.0, "electronic_permittivity": 3.31, "ionic_permittivity": 7.69, "refractive_index": 1.82, "principal_refractive_indices": [1.796, 1.797, 1.863], "birefringence": 0.067, "reflectance_below_the_gap": 0.084, "electronic_polarisability_Å3_per_formula_unit": 7.4, "static_permittivity_tensor": [[12.9, 0, -0.3], [0, 9.77, 0], [-0.3, 0, 10.3]], "electronic_permittivity_tensor": [[3.47, 0, -0.02], [0, 3.23, 0], [-0.02, 0, 3.23]], "born_charges_e": [{"site": "Sm", "mean": 4.06, "tensor": [[4.14, 0.16, -0.07], [0.05, 4.04, -0.08], [-0.09, -0.16, 4.01]]}, {"site": "P", "mean": 3.59, "tensor": [[4.12, 0.03, 0], [-0.01, 3.38, 0.05], [0.05, 0.01, 3.28]]}, {"site": "O1", "mean": -1.93, "tensor": [[-1.77, -0.43, -0.13], [-0.47, -2.26, -0.14], [-0.12, -0.08, -1.77]]}, {"site": "O2", "mean": -1.92, "tensor": [[-2.25, -0.42, 0.14], [-0.44, -2.4, 0.22], [0.1, 0.29, -1.12]]}, {"site": "O3", "mean": -1.92, "tensor": [[-2.15, 0.23, 0.33], [0.24, -1.52, -0.54], [0.36, -0.44, -2.09]]}, {"site": "O4", "mean": -1.88, "tensor": [[-2.08, 0.06, -0.26], [0.08, -1.25, 0.51], [-0.31, 0.47, -2.31]]}], "infrared_active_frequencies_cm-1": [93, 113, 123, 167, 170, 186, 194, 207, 217, 226, 247, 257, 272, 301, 311, 390, 406, 489, 503, 530, 553, 560, 574, 615, 636, 960, 962, 995, 1004, 1029, 1039, 1088, 1103], "permittivity_that_each_adds": [0.13, 0.75, 0.09, 1.12, 0.25, 1.19, 0.6, 1.25, 0.66, 0.13, 0.01, 0.25, 0.06, 0.01, 0.08, 0.0, 0.0, 0.02, 0.0, 0.11, 0.15, 0.0, 0.0, 0.18, 0.0, 0.05, 0.02, 0.18, 0.03, 0.19, 0.0, 0.16, 0.01], "other_optical_frequencies_cm-1": [88, 89, 109, 126, 133, 141, 157, 173, 185, 186, 194, 234, 236, 244, 269, 272, 293, 304, 397, 419, 474, 517, 532, 559, 569, 589, 625, 627, 969, 980, 1001, 1030, 1038, 1069, 1079, 1090], "highest_polar_longitudinal_frequency_cm-1": 1182}, "measured": ["Measured: static permittivity 11.1 (ceramic, at microwave frequency).", "Measured: static permittivity 11.1 (ceramic, microwave frequency)."], "ground_state": {"method": "r²SCAN", "program": "our DFT code", "energy_above_hull_meV_per_atom": 0, "magnetic_order_without_4f_moments": "none"}, "notes_on_the_results": {"notes": ["Of the 7.69 that the ions add to the mean permittivity, 1.25 comes from the vibration at 207 cm⁻¹ (kinetic energy 61% O and 33% Sm), 1.19 from that at 186 cm⁻¹ (63% O and 27% Sm) and 1.12 from that at 167 cm⁻¹ (65% O, 25% Sm and 10% P). The lowest vibration that adds 0.1 or more is at 93 cm⁻¹ (85% Sm and 12% O), and adds 0.13. The polar vibrations' mean frequency, weighted by what each adds and taken over inverse squares, is 182 cm⁻¹.", "The lowest optical vibration's kinetic energy is 75% Sm and 21% O, and the highest one's 59% O and 41% P.", "The structure's symmetry forbids piezoelectricity."]}, "run_times": {"this_property": ["Our DFT code, r²SCAN DFPT Γ-point phonons, permittivity and Born charges with their ground state (24 atoms, 36 k-points): 12 min on 16 vCPUs (Intel Xeon)."]}}